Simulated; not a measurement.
{"formula": "ZrZn4", "space_group": "Imma", "property": "orbital make-up of the electronic states", "method": {"name": "r²SCAN, with Löwdin's projections of the states", "program": "our DFT code", "known_error": "In our tests on 61 crystals, our DFT code and VASP agreed within 0.05 eV on a centre and 1 point on a share nine times in ten, but another choice of orbitals often changes a share by 10 to 60% of itself, and typically moves a centre by 0.1 eV, or by 0.3 for an early metal's d and 0.7 for a metal's p."}, "notes": ["Our DFT code projects the states on free atoms' orbitals, made orthogonal by Löwdin's method, and our own script averages over energy, so counts and shares are approximate.", "A shell's centre is the mean energy of the middle 80% of its filled states, over all its element's atoms, and its marks are the means around their 10% and 90% points. Its count includes its share of the bonds, so a formally empty shell has one too.", "In our tests against measurement (in arXiv:1505.05245 and arXiv:2007.11150), r²SCAN put the d states of Zn and Cd 1.6 to 3.2 eV too high.", "Energies are from the Fermi level, and states are counted down to −17 eV. A shell may have gaps between its marks, so its centre is a mean and needn't be a level. Weight in a distant band can pull a mark far out, and the centre too.", "Densities of states are of both spins, and are converged to about 5%, except beside narrow peaks and in dips. Those at the Fermi level are averaged over about 0.1 eV, so beside a steep edge they take in its tail.", "The rest of the states lies in shells that aren't named, such as most elements' outer s, or in no orbital, as between the atoms. Most metals' empty p shells aren't projected on, so their neighbours' counts and shares take in part of that weight."], "values": {"filled_shells": {"Zr 4d": {"electrons_per_atom": 4.0, "centre_eV": -1.74, "lower_mark_eV": -5.7, "upper_mark_eV": -0.2}, "Zn 3d": {"electrons_per_atom": 10.0, "centre_eV": -7.35, "lower_mark_eV": -8.0, "upper_mark_eV": -6.8}}, "states_at_the_fermi_level_per_eV_per_atom": 0.4, "mean_states_per_eV_per_atom_in_ranges_from_the_fermi_level": {"−1.5 to 0 eV": 0.52, "−0.3 to 0 eV": 0.55, "0 to 0.3 eV": 0.3, "0 to 1.5 eV": 0.33}, "shares_at_the_fermi_level_percent": {"Zr 4d": 61, "Zn 3d": 3, "the rest": 37}, "states_at_the_fermi_level_per_eV_per_atom_of_its_element": {"Zr 4d": 1.2, "Zn 3d": 0.013}}, "structure": {"cell": {"a": 4.199, "b": 5.812, "c": 13.021}, "sites": [["Zr", "4e", 0, 0.25, 0.3902], ["Zn", "4a", 0, 0, 0], ["Zn", "4e", 0, 0.25, 0.6119], ["Zn", "8h", 0, 0.0075, 0.8009]], "relaxed_in": "r²SCAN", "starting_structure": "a calculated one from the Alexandria database"}, "ground_state": {"method": "r²SCAN", "program": "our DFT code", "energy_above_hull_meV_per_atom": 36, "magnetic_order": "none"}, "notes_on_the_results": {"notes": ["Within 1.5 eV of the Fermi level the density of states, per eV and atom and averaged over about 0.1 eV, is highest (0.63) at −0.25 eV. It stays above half of that from −2.23 to +0.13 eV, which reaches beyond those 1.5 eV. Within 1.5 eV of the Fermi level it is lowest (0.20) at +0.50 eV.", "The remaining notes are on the crystal's structure and ground state.", "The crystal lies 36 meV per atom above another structure of this formula, one built by analogy with a form of Zr₆Zn₂₃Ge, in space group Fm-3m."]}, "run_times": {"this_property": ["Our DFT code, r²SCAN single point with density of states (10 atoms, 9×9×9 k-mesh, 17×17×17 k-mesh for the density of states): 40 s on 16 vCPUs (AMD EPYC)."]}}